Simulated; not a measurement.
{"formula": "ZnAl2Se4", "space_group": "P-42m", "property": "band gap under pressure", "method": {"name": "r²SCAN, from cells of slightly less and more volume with the shape and atoms relaxed, at 0 K", "program": "dft", "known_error": "In our tests of r²SCAN on nine mostly stiff crystals without moments, the gap's dE/d ln V was on average 1.0 eV from the measured one and its dE/dP 7 meV per GPa, though a soft crystal's error per GPa can be many times that."}, "notes": ["The remaining notes are on the crystal's structure and ground state.", "The gap in r²SCAN is typically 20 to 30% too narrow, by our tests."], "caution": "The crystal's structure or ground state is in some doubt; see the notes after the results.", "structure": {"cell": {"a": 5.451, "c": 5.641}, "sites": [["Zn", "1a", 0, 0, 0], ["Al", "2f", 0.5, 0, 0.5], ["Se", "4n", 0.2644, 0.2644, 0.2441]], "relaxed_in": "r²SCAN", "starting_structure": "a calculated one from the Alexandria database"}, "values": {"gap_slope_with_pressure_meV_per_GPa": 109, "gap_slope_with_log_volume_eV": -5.49, "least_direct_gap_slope_with_log_volume_eV": -5.57, "hydrostatic_bulk_modulus_GPa": 50.2}, "measured": ["Measured on ZnAl2Se4 (defect chalcopyrite, I-4): bulk modulus 43.7 GPa (second-order Birch-Murnaghan fit, high-pressure X-ray diffraction)."], "ground_state": {"method": "r²SCAN", "program": "dft", "energy_above_hull_meV_per_atom": 10, "band_gap_eV": 2.65, "magnetic_order": "none"}, "notes_on_the_results": {"notes": ["With 2% less and more volume (steps of 0.02 in ln V), and the shape and atoms relaxed, the pressure changes by +1.05 and −0.96 GPa, which is a bulk modulus of 50.2 GPa. Each 1% of volume changes a by 0.30% and c by 0.40%.", "The r²SCAN gap changes by +110 meV when squeezed and by −110 meV when stretched, so dE/d ln V is −5.49 eV and dE/dP is 109.5 meV per GPa.", "The least direct gap changes by +112 meV when squeezed and by −111 meV when stretched, so its dE/d ln V is −5.57 eV and its dE/dP is 111.1 meV per GPa.", "The remaining notes are on the crystal's structure and ground state.", "The crystal lies 10 meV per atom above another structure of this formula, a measured one (COD 1537366) in space group I-4."]}, "run_times": {"this_property": ["r²SCAN relaxation in a fixed cell, 5 runs (7 atoms, 250 k-points): from 14 s (1 step) to 25 s (3 steps) on 4 vCPUs, summing to 99 s.", "r²SCAN single point with band energies, 3 runs (7 atoms, 54 k-points, bands at 35 k-points): 11 to 12 s each on 4 vCPUs, summing to 34 s.", "Together these used 8.9 vCPU-minutes."]}}